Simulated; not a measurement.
{"formula": "Ba6Co7F26", "space_group": "Cm", "property": "effective masses", "method": {"name": "r²SCAN+U without spin–orbit coupling or phonons, as the bare bands' conductivity masses, averaged over each edge's carriers at 300 K", "program": "The DFT code and BoltzTraP2 26.3.1"}, "notes": ["A carrier's mass is the harmonic mean over directions.", "The distance to the next band is the least at one k-point, among the states within 0.1 eV of the edge.", "A density-of-states mass is that of one band with both spins which would hold as many carriers.", "The moments are held in their order, which a real crystal may have lost at 300 K. Another order, even of nearly the same energy, can halve or double a heavy mass.", "Values are capped at 50 mₑ. A heavier mass is only rough, and the interpolation's noise can make it far too light.", "These masses can depend strongly on the U, and with the same U two codes differed by a quarter in one of our tests. Real carriers in such a crystal may hop as small polarons, which are left out.", "Coordinates of k are in the reciprocal axes of the conventional cell.", "The remaining notes are on the crystal's structure and ground state.", "The crystal's structure is within 0.1 Å of space group C2/m.", "In our tests on five chlorides and bromides, the gap in r²SCAN with a U was up to 1.5 eV too narrow. We have tested no fluoride, whose gap may be several eV too narrow.", "r²SCAN+U can choose the wrong magnetic order, or give one to a crystal that really has none.", "With a U, an order of the d orbitals can distort a crystal far more than it really does."], "caution": "Some of these results are doubtful; see the notes after them.", "values": {"electron_mass_mₑ": "over 50", "electron_masses_by_direction_mₑ": {"along b": "over 50", "at 15° from a": "over 50", "at 15° from the normal to the ab plane": "over 50"}, "electron_density_of_states_mass_mₑ": 14, "effective_density_of_conduction_states_at_300_K_per_cm3": 1.3e+21, "conduction_bottom_at": "zone-boundary point k = (1, 0, −0.5)", "distance_to_the_next_conduction_band_of_its_spin_eV": 0.2, "distance_to_the_conduction_bottom_of_the_other_spin_eV": 0.28, "hole_mass_mₑ": "over 50", "hole_masses_by_direction_mₑ": {"along b": "over 50", "at 7° from the normal to the ab plane": "over 50", "at 7° from a": "over 50"}, "hole_density_of_states_mass_mₑ": 16, "effective_density_of_valence_states_at_300_K_per_cm3": 1.6e+21, "valence_top_at": "zone-boundary point k = (0, 0, 0.5)", "distance_to_the_next_valence_band_of_its_spin_eV": 0.03, "distance_to_the_valence_top_of_the_other_spin_eV": 0.05}, "structure": {"cell": {"a": 19.287, "b": 5.968, "c": 12.313, "beta": 128.69}, "sites": [["Ba", "2a", 0, 0, 0], ["Ba", "2a", 0.0155, 0, 0.4922], ["Ba", "2a", 0.2111, 0, 0.4419], ["Ba", "2a", 0.5048, 0, 0.7488], ["Ba", "2a", 0.7006, 0, 0.7001], ["Ba", "2a", 0.716, 0, 0.1923], ["Co", "2a", 0.1319, 0, 0.8824], ["Co", "2a", 0.3428, 0, 0.8146], ["Co", "2a", 0.3732, 0, 0.3763], ["Co", "2a", 0.5837, 0, 0.3126], ["Co", "2a", 0.8581, 0, 0.596], ["Co", "4b", 0.3579, 0.255, 0.095], ["F", "2a", 0.2128, 0, 0.6733], ["F", "2a", 0.2436, 0, 0.2645], ["F", "2a", 0.2674, 0, 0.0103], ["F", "2a", 0.4483, 0, 0.1772], ["F", "2a", 0.4722, 0, 0.9257], ["F", "2a", 0.5033, 0, 0.5173], ["F", "2a", 0.7279, 0, 0.4372], ["F", "2a", 0.7652, 0, 0.0143], ["F", "2a", 0.9506, 0, 0.1766], ["F", "2a", 0.988, 0, 0.7573], ["F", "4b", 0.1003, 0.2617, 0.2132], ["F", "4b", 0.1038, 0.2665, 0.4471], ["F", "4b", 0.1122, 0.2306, 0.7441], ["F", "4b", 0.1155, 0.2414, 0.9776], ["F", "4b", 0.3395, 0.251, 0.6887], ["F", "4b", 0.3466, 0.2675, 0.9193], ["F", "4b", 0.3693, 0.2664, 0.271], ["F", "4b", 0.3766, 0.2523, 0.502]], "relaxed_in": "r²SCAN+U (U = 2.3 eV on Co)", "starting_structure": "a guess, made by putting other elements into another crystal's structure, and relaxing or resizing it with learned potentials"}, "ground_state": {"method": "r²SCAN+U", "program": "dft", "energy_above_hull_meV_per_atom": 2, "magnetic_order": "ferrimagnetic"}, "notes_on_the_results": {"notes": ["Electrons, whose edge lies at the zone-boundary point k = (1, 0, −0.5): 200 mₑ along b, 42000 at 15° from a and 89000 at 15° from the normal to the ab plane, with a harmonic mean of 580. Their density-of-states mass, that of one band with both spins which would hold as many carriers as all their valleys do, is 14.2 mₑ. At the edge's own wavevector, the next band of its spin lies 0.21 eV higher. Among the states within 0.1 eV of the edge, that vertical distance falls to about 0.20 eV. The other spin's edge lies about 0.28 eV higher.", "Holes, whose edge lies at the zone-boundary point k = (0, 0, 0.5): 63 mₑ along b, 1800 at 7° from the normal to the ab plane and 3500 at 7° from a, with a harmonic mean of 180. Their density-of-states mass, that of one band with both spins which would hold as many carriers as all their valleys do, is 16.1 mₑ. At the edge's own wavevector, the next band of its spin lies 0.05 eV lower. Among the states within 0.1 eV of the edge, that vertical distance falls to about 0.03 eV. The other spin's edge lies about 0.05 eV lower.", "HSE06 puts the conduction bottom at zone-boundary point k = (1, 0, 0), so the electrons' masses may differ from these.", "HSE06 puts the valence top at zone-boundary point k = (1, 0, −0.5), so the holes' masses may differ from these.", "The remaining notes are on the crystal's structure and ground state.", "The crystal's relaxation began in space group Immm with 39 atoms in the primitive cell, and didn't keep that symmetry."], "on_the_method": {"known_error": "We have no test on magnets or on bands as narrow as its electrons' and holes', whose masses depend strongly on the functional and the U, and whose real carriers often hop as small polarons."}}, "run_times": {"this_property": ["r²SCAN+U single point with band energies, 7 runs (39 atoms, 80 k-points, spin-polarised): from 92 s (bands at 1 k-point) to 6.7 min (bands at 160 k-points) on 16 vCPUs (AMD EPYC), summing to 29 min.", "BoltzTraP2, band interpolation and Boltzmann transport (39 atoms, 21 bands, 73 irreducible k-points): 9 s on 4 vCPUs (AMD EPYC).", "Together these used 7.8 vCPU-hours."]}}